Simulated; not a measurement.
{"formula": "SrNi6Ge4", "space_group": "P-6m2", "property": "plasma frequency and Fermi velocity", "method": {"name": "r²SCAN", "program": "The DFT code and BoltzTraP2 26.3.1", "known_error": "In our tests on 28 metals, its plasma frequencies missed the measured ones by 13% in the median and were mostly too high, most of all in the magnets Fe and FeSn, at 1.7 and 2.6 times the measured."}, "notes": ["BoltzTraP2 interpolated the bands from 1875 irreducible k-points. The sums over the Fermi surface are at 300 K, without spin–orbit coupling. The plasma frequency is Drude's, unscreened. All electrons are taken to have one mean free path λ, which isn't calculated. Correlations that make electrons heavier are left out."], "values": {"plasma_frequency_eV": 3.02, "rms_fermi_velocity_1e5_m_per_s": 3.07, "resistivity_times_mean_free_path_1e-16_ohm_m2": 18.4, "lowest_plasma_frequency_eV": 2.55, "highest_plasma_frequency_eV": 3.79, "resistivity_times_mean_free_path_along_best_axis_1e-16_ohm_m2": 12.5, "resistivity_times_mean_free_path_along_worst_axis_1e-16_ohm_m2": 24.1}, "structure": {"cell": {"a": 6.803, "c": 3.821}, "sites": [["Sr", "1a", 0, 0, 0], ["Ni", "3j", 0.5372, 0.4628, 0], ["Ni", "3k", 0.209, 0.791, 0.5], ["Ge", "1c", "1/3", "2/3", 0], ["Ge", "3k", 0.8041, 0.1959, 0.5]], "relaxed_in": "r²SCAN", "starting_structure": "a calculated one from the Alexandria database"}, "ground_state": {"method": "r²SCAN", "program": "dft", "energy_above_hull_meV_per_atom": 57, "magnetic_order": "none"}, "notes_on_the_results": {"notes": ["The plasma frequency is 2.55 eV in the ab plane and 3.79 along c, with a root mean square of 3.02. On their own k-mesh, these sums have 0.51 states per eV and atom at the Fermi level.", "The resistivity times λ is 24.1 × 10⁻¹⁶ Ω m² in the ab plane and 12.5 along c, with a harmonic mean of 18.4."]}, "run_times": {"this_property": ["r²SCAN single point with band energies (11 atoms, 360 k-points, bands at 56 k-points): 26 s on 4 vCPUs (AMD EPYC).", "r²SCAN single point with band energies, 9 runs (11 atoms, 360 k-points): from 14 s (bands at 126 k-points) to 41 s (bands at 937 k-points) on 16 vCPUs (AMD EPYC), summing to 4.2 min.", "BoltzTraP2, band interpolation and Boltzmann transport, 5 runs (11 atoms, 7 bands): from 6 s (56 irreducible k-points) to 42 s (1,875 irreducible k-points) on 4 vCPUs (AMD EPYC), summing to 74 s.", "Together these used 73 vCPU-minutes."]}}